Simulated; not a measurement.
{"formula": "La2Pt3ZnGe4", "space_group": "P-4m2", "property": "Bader charges", "method": {"name": "r²SCAN, with Bader's analysis of the density", "program": "our DFT code", "known_error": "In our tests on over 100 crystals, our DFT code's and VASP's mean charges of an element differed by 0.01 e in the median, and by about 0.3 e at most, in perchlorates, where our DFT code's match a calculation with all the electrons."}, "notes": ["Sites are numbered by element in the order of the structure's list, and are given only where an element's atoms differ by 0.05 e or more.", "A Bader charge is not an oxidation state: in a salt it's usually smaller, and in an alloy it also counts how the atoms share the space.", "Our own script averages the atoms' charges, and gives any maximum of the density on a bond between two like atoms of a non-metal or metalloid to those atoms.", "Electrons between the atoms, as in an electride, count as an atom's unless the density has a maximum there.", "The values leave out spin–orbit coupling."], "values": {"mean_charges_e": {"La": 1.62, "Pt": -1.23, "Zn": 0.17, "Ge": 0.07}, "charges_of_unlike_sites_e": {"Pt1": -1.12, "Pt2": -1.29, "Ge1": 0.31, "Ge2": 0.31, "Ge3": -0.17}, "mean_basin_volumes_Å3": {"La": 21.3, "Pt": 23.4, "Zn": 14.9, "Ge": 16.8}}, "structure": {"cell": {"a": 4.364, "c": 10.231}, "sites": [["La", "2g", 0, 0.5, 0.2517], ["Pt", "1a", 0, 0, 0], ["Pt", "2g", 0, 0.5, 0.6215], ["Zn", "1b", 0.5, 0.5, 0], ["Ge", "1c", 0.5, 0.5, 0.5], ["Ge", "1d", 0, 0, 0.5], ["Ge", "2g", 0, 0.5, 0.8656]], "relaxed_in": "r²SCAN", "starting_structure": "a calculated one from the Alexandria database"}, "ground_state": {"method": "r²SCAN", "program": "our DFT code", "energy_above_hull_meV_per_atom": 0, "magnetic_order": "none"}, "run_times": {"this_property": ["Our DFT code, r²SCAN single point with Bader charges (10 atoms, 432 k-points): 44 s on 4 vCPUs (AMD EPYC)."]}}